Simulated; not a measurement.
{"formula": "CrFe3Pt12", "space_group": "P4/mmm", "property": "electric field gradients and quadrupole couplings", "method": {"name": "r²SCAN", "program": "dft", "known_error": "These runs use the DFT code's usual PAW data, as the ground state did."}, "notes": ["The gradients are for atoms at rest. Vzz is the tensor's principal value of largest size. A coupling is the size of eQVzz/h, for the isotope's tabulated quadrupole moment Q (Stone, IAEA, INDC(NDS)-0833, 2021). A site's number counts its element's sites in the structure's order.", "Spin–orbit coupling is left out, which can move the gradients at and beside Pt. In our tests it moved some heavy elements' by next to nothing, and Bi's in Bi₂Se₃ by over half.", "The gradients are those of the magnetic state, whose order, uneven filling of the orbitals or slight distortion can give a site a gradient or an asymmetry that the structure's symmetry forbids. Where it makes a site's atoms differ, the largest is given. An NQR line leaves out the hyperfine field of that order, which would split it.", "The remaining notes are on the crystal's structure and ground state.", "r²SCAN can give a metal moments that are too large, or that the real one lacks, and can choose the wrong order."], "caution": "Some of these results are doubtful; see the notes after them.", "structure": {"cell": {"a": 3.896, "c": 15.493}, "sites": [["Cr", "1a", 0, 0, 0], ["Fe", "1b", 0, 0, 0.5], ["Fe", "2g", 0, 0, 0.2505], ["Pt", "1c", 0.5, 0.5, 0], ["Pt", "1d", 0.5, 0.5, 0.5], ["Pt", "2h", 0.5, 0.5, 0.2508], ["Pt", "4i", 0, 0.5, 0.1271], ["Pt", "4i", 0, 0.5, 0.3754]], "relaxed_in": "r²SCAN", "starting_structure": "a calculated one from the Alexandria database"}, "values": {"sites": {"Cr": {"Vzz_1e21_V_per_m2": -1.3, "asymmetry": 0.0, "isotope": "53Cr", "quadrupole_coupling_size_MHz": 4.7, "highest_NQR_line_MHz": 2.35}, "Fe1": {"Vzz_1e21_V_per_m2": -0.52, "asymmetry": 0.0}, "Fe2": {"Vzz_1e21_V_per_m2": -0.76, "asymmetry": 0.0}, "Pt1": {"Vzz_1e21_V_per_m2": -5.39, "asymmetry": 0.0, "Vzz_axis": "along c"}, "Pt2": {"Vzz_1e21_V_per_m2": -4.23, "asymmetry": 0.0, "Vzz_axis": "along c"}, "Pt3": {"Vzz_1e21_V_per_m2": -3.63, "asymmetry": 0.0, "Vzz_axis": "along c"}, "Pt4": {"Vzz_1e21_V_per_m2": -3.75, "asymmetry": 0.18, "Vzz_axis": "at right angles to c"}, "Pt5": {"Vzz_1e21_V_per_m2": -5.4, "asymmetry": 0.1, "Vzz_axis": "at right angles to c"}}}, "ground_state": {"method": "r²SCAN", "program": "dft", "energy_above_hull_meV_per_atom": 0, "magnetic_order": "antiferromagnetic"}, "notes_on_the_results": {"notes": ["By Löwdin's projections in the DFT code, Pt1's d orbitals hold 8.98 electrons, and dxy + dx²−y² − (dxz + dyz)/2 − dz² is +0.06, with z along the axis of Vzz; Pt2's d orbitals hold 9.00 electrons, and dxy + dx²−y² − (dxz + dyz)/2 − dz² is +0.08, with z along the axis of Vzz; Pt5's d orbitals hold 8.99 electrons, and dxy + dx²−y² − (dxz + dyz)/2 − dz² is +0.07, with z along the axis of Vzz. These counts move charge from anions to cations, so they compare only between sites with like neighbours, and to about 0.03 electron. A positive imbalance makes Vzz more positive, but uneven p orbitals, which aren't counted, often outweigh it.", "The gradient at Pt1, Pt2, Pt3, Pt4 and Pt5 is what is left of large parts that cancel.", "At Cr, Fe1 and Fe2, a coarser mesh of k-points may change the gradient by up to a quarter, or by 0.04 × 10²¹ V/m² where it is small.", "We haven't compared a gradient at Pt1, Pt2, Pt3, Pt4 and Pt5 with measurement, so the known error doesn't cover it."]}, "run_times": {"this_property": ["r²SCAN single point with electric field gradients (32 atoms, 256 k-points, spin-polarised): 3.3 min on 16 vCPUs (Intel Xeon).", "r²SCAN single point with electric field gradients on a coarser k-mesh as a check (32 atoms, 128 k-points, spin-polarised): 77 s on 16 vCPUs (Intel Xeon).", "r²SCAN single point (32 atoms, 324 k-points, spin-polarised): 6.3 min on 16 vCPUs (Intel Xeon).", "Together these used 2.9 vCPU-hours."]}}